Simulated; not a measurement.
{"formula": "NaGe3P3", "space_group": "Pmc2_1", "property": "surface energy and band edges", "of": {"face": "(0 1 1)", "terminations": ["Ge, with Na at 0.08 Å beneath it as cut", "Na, with P at 0.53 Å beneath it as cut"]}, "method": {"name": "r²SCAN on a slab, with HSE06 for the band edges that are marked so", "program": "dft", "known_error": "In our tests on ten faces, ionisation energies were on average 0.4 eV off in HSE06 and 0.8 in r²SCAN, and up to 1.1 and 1.7 too low (MgO), and seven faces' affinities 0.3 and 0.4 eV off on average, and up to 0.9 and 1.2; the surface energy is untested."}, "notes": ["The band edges given are the crystal's own.", "Broken Ge–P bonds may be left dangling, and a face that rebonds can have a far lower energy and other band edges.", "The surface stress is rough: in our test on one face of a metal, it went from 0.8 to 1.9 N/m with the mesh and the thickness.", "The cut breaks 10.3 Na–P (3.11 to 3.14 Å) and 2.1 Ge–P (2.36 Å) bonds per nm², besides 2.1 Na–Ge (3.04 Å) contacts, for the two new faces together.", "The slab's two sides differ, so its energy and stress are their means, and any pair of numbers is in the order of the terminations.", "The slab is bare and stoichiometric. A learned potential (PET-OMat) chose its cut and starting positions, from which r²SCAN relaxed it, with its middle held. A reconstruction may have been missed.", "The remaining notes are on the crystal's structure and ground state.", "The gap in r²SCAN is typically 20 to 30% too narrow, by our tests."], "caution": "Some of these results are doubtful; see the notes after them.", "values": {"mean_surface_energy_J_per_m2": 0.57, "ionisation_energy_eV": [4.67, 4.62], "electron_affinity_eV": [3.27, 3.22], "ionisation_energy_hse06_eV": [4.81, 4.86], "electron_affinity_hse06_eV": [3.01, 3.06], "work_function_eV": [4.22, 4.17], "mean_tensile_surface_stress_averaged_over_directions_N_per_m": -0.2, "outer_atoms_move_out_from_slab_middle_A": [{"Ge": -0.11}, {"Na": -0.51}]}, "structure": {"cell": {"a": 3.63, "b": 8.412, "c": 10.444}, "sites": [["Na", "2a", 0, 0.1345, 0], ["Ge", "2a", 0, 0.2053, 0.2854], ["Ge", "2a", 0, 0.502, 0.8508], ["Ge", "2b", 0.5, 0.317, 0.5853], ["P", "2a", 0, 0.2725, 0.7209], ["P", "2b", 0.5, 0.129, 0.4226], ["P", "2b", 0.5, 0.434, 0.9875]], "relaxed_in": "r²SCAN", "starting_structure": "a measured one from the Crystallography Open Database", "slab": {"atoms": 42, "thickness_A": 19.7, "surface_cell": {"a": 3.63, "b": 13.41, "gamma": 90.0}}}, "ground_state": {"method": "r²SCAN", "program": "dft", "energy_above_hull_meV_per_atom": 0, "magnetic_order": "none"}, "notes_on_the_results": {"notes": ["The slab has no gap, because its faces have states of their own or charge passes between them. Moments or a larger reconstruction could open a gap and lower the energy.", "HSE06 was run on a mesh that is coarse for a slab with no gap, so its band edges are less sure.", "Another cut of this face, which the learned potential puts about as low or lower, wasn't calculated to the end or failed a check."]}, "run_times": {"this_property": ["The learned potential PET-OMat, first guess at the structure, which DFT may not use (14 atoms): 11 s on 4 vCPUs (Intel Xeon).", "The learned potential PET-OMat, screening and relaxations of candidate slabs, 4 runs (at most 128 atoms): from 2.0 min (1 face) to 5.7 min (12 faces) on 16 vCPUs, summing to 12 min.", "r²SCAN relaxation in a fixed cell (28 atoms, 10 k-points, cell with vacuum, 7 steps): 2.0 min on 4 vCPUs (Intel Xeon Platinum 8175M).", "r²SCAN relaxation in a fixed cell, 6 runs (cell with vacuum): from 44 s (42 atoms, 10 k-points, 6 steps) to 3.7 min (84 atoms, 9 k-points, 9 steps) on 16 vCPUs (Intel Xeon), summing to 11 min.", "r²SCAN single point, 8 runs: from 15 s (14 atoms, 42 k-points) to 68 s (28 atoms, 12 k-points, cell with vacuum) on 4 vCPUs, summing to 4.7 min.", "r²SCAN single point, 17 runs: from 20 s (42 atoms, 12 k-points, cell with vacuum) to 5.3 min (84 atoms, 40 k-points, cell with vacuum) on 16 vCPUs (Intel Xeon), summing to 29 min.", "r²SCAN single point with band energies, 2 runs (12 k-points, cell with vacuum): 71 s (42 atoms, bands at 21 k-points) and 4.9 min (84 atoms, bands at 12 k-points) on 16 vCPUs (Intel Xeon).", "r²SCAN single point with band energies, 2 runs (14 atoms, bands at 1 k-point): 11 s (30 k-points) and 15 s (48 k-points) on 4 vCPUs (Intel Xeon).", "HSE06 single point with band energies (14 atoms, 48 k-points, bands at 2 k-points): 24 s on 16 vCPUs (AMD EPYC).", "HSE06 single point, 3 runs (cell with vacuum): from 84 s (28 atoms, 8 k-points) to 4.3 min (56 atoms, 4 k-points) on 16 vCPUs (Intel Xeon), summing to 9.4 min.", "Together these used 18 vCPU-hours.", "These runs were for 6 cuts of its faces together."]}}